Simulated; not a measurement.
{"formula": "Ac2MgSnO6", "space_group": "P2_1/c", "property": "orbital make-up of the electronic states", "method": {"name": "r²SCAN, with Löwdin's projections of the states", "program": "our DFT code", "known_error": "In our tests on 61 crystals, our DFT code and VASP agreed within 0.05 eV on a centre and 1 point on a share nine times in ten, but another choice of orbitals often changes a share by 10 to 60% of itself, and typically moves a centre by 0.1 eV, or by 0.3 for an early metal's d and 0.7 for a metal's p."}, "notes": ["Our DFT code projects the states on free atoms' orbitals, made orthogonal by Löwdin's method, and our own script averages over energy, so counts and shares are approximate.", "A shell's centre is the mean energy of the middle 80% of its filled states, over all its element's atoms, and its marks are the means around their 10% and 90% points. Its count includes its share of the bonds, so a formally empty shell has one too.", "What a shell has below the lowest energy that is counted, as in the 2s bands of N, O and F, is left out, so its count can be short.", "Energies are from the valence-band top, and states are counted down to −12 eV, or −17 for Sn 5s. A shell may have gaps between its marks, so its centre is a mean and needn't be a level. Weight in a distant band can pull a mark far out, and the centre too.", "The shares of the highest filled and the lowest empty state are means over any states that are degenerate with them. Those within 0.3 eV can differ, since a flatter band nearby can outweigh that state.", "The d shell of Ac is wide enough to take in part of the neighbours' states, so its weight in the filled states can be too high.", "The f shell of Ac is empty in the free atom, so its count is mixed in from other states, and its weight in the filled states depends much on the projection.", "These states are calculated without spin–orbit coupling, which would split Sn 5p.", "The remaining notes are on the crystal's structure and ground state.", "The gap in r²SCAN is typically 20 to 30% too narrow, by our tests."], "caution": "Some of these results are doubtful; see the notes after them.", "values": {"filled_shells": {"Ac 6d": {"electrons_per_atom": 1.1, "centre_eV": -2.16, "lower_mark_eV": -4.1, "upper_mark_eV": -0.9}, "Ac 5f": {"electrons_per_atom": 0.4, "centre_eV": -1.85, "lower_mark_eV": -4.9, "upper_mark_eV": -0.6}, "Sn 5s": {"electrons_per_atom": 0.5, "centre_eV": -6.05, "lower_mark_eV": -6.5, "upper_mark_eV": -4.6}, "Sn 5p": {"electrons_per_atom": 0.8, "centre_eV": -3.44, "lower_mark_eV": -4.3, "upper_mark_eV": -2.0}, "O 2p": {"electrons_per_atom": 5.0, "centre_eV": -1.64, "lower_mark_eV": -3.9, "upper_mark_eV": -0.4}}, "shares_within_0.3_eV_of_the_valence_band_top_percent": {"O 2p": 93, "Ac 6d": 2, "Ac 5f": 1, "the rest": 4}, "shares_within_0.3_eV_of_the_conduction_band_bottom_percent": {"Sn 5s": 23, "O 2p": 16, "Ac 5f": 1, "Ac 6d": 1, "the rest": 59}, "shares_of_the_highest_filled_state_percent": {"O 2p": 95, "Ac 6d": 1, "the rest": 4}, "shares_of_the_lowest_empty_state_percent": {"Sn 5s": 22, "O 2p": 13, "Ac 5f": 1, "the rest": 64}}, "structure": {"cell": {"a": 5.771, "b": 5.756, "c": 9.972, "beta": 125.32}, "sites": [["Mg", "2a", 0, 0, 0], ["Ac", "4e", 0.2439, 0.0218, 0.7497], ["Sn", "2d", 0.5, 0, 0.5], ["O", "4e", 0.1885, 0.2235, 0.4621], ["O", "4e", 0.2389, 0.7254, 0.4617], ["O", "4e", 0.3221, 0.0123, 0.2516]], "relaxed_in": "r²SCAN", "starting_structure": "a calculated one from the Alexandria database"}, "ground_state": {"method": "r²SCAN", "program": "our DFT code", "energy_above_hull_meV_per_atom": 0, "magnetic_order": "none"}, "notes_on_the_results": {"notes": ["The rest of the states lies in shells that aren't named, such as most elements' outer s, or in no orbital, as between the atoms. At the conduction-band bottom it is so large that the named shells are a poor description. Most metals' empty p shells aren't projected on, so their neighbours' counts and shares take in part of that weight."]}, "run_times": {"this_property": ["Our DFT code, r²SCAN single point with density of states (20 atoms, 75 k-points, 700-point k-mesh for the density of states): 2.4 min on 16 vCPUs (Intel Xeon)."]}}